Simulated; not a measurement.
{"formula": "HgZn2S3", "space_group": "Fdd2", "property": "spin–orbit splittings at the band edges", "method": {"name": "r²SCAN with spin–orbit coupling", "program": "dft", "known_error": "In our tests on 11 semiconductors with no atom heavier than tellurium, r²SCAN's split-off energies were typically 5% under the measured ones (in Carrier and Wei, arXiv:cond-mat/0403409), while its gaps are usually too narrow, and its spin splittings have had only one test against measurement (Sakano et al., arXiv:1205.3005)."}, "notes": ["The bands, and so the gap, were made self-consistent with spin–orbit coupling, with no atom moved.", "The remaining notes are on the crystal's structure and ground state.", "The gap in r²SCAN is typically 20 to 30% too narrow, by our tests."], "values": {"r²SCAN_gap_without_the_coupling_eV": 1.46, "r²SCAN_gap_with_the_coupling_eV": 1.45, "valence_top_at": "Γ", "conduction_bottom_at": "Γ", "valence_spin_splitting_meV": 0, "valence_spin_splitting_coefficient_α_eV_Å": 0.13, "conduction_spin_splitting_meV": 0, "conduction_spin_splitting_coefficient_α_eV_Å": "under 0.05"}, "structure": {"cell": {"a": 7.88, "b": 23.652, "c": 11.056}, "sites": [["Hg", "16b", 0.0033, 0.1707, 0], ["Zn", "8a", 0, 0, 0.4993], ["Zn", "8a", 0, 0, 0.9994], ["Zn", "16b", 0.0003, 0.165, 0.4996], ["S", "16b", 0.0012, 0.2584, 0.1338], ["S", "16b", 0.0161, 0.4207, 0.6224], ["S", "16b", 0.0174, 0.0824, 0.617]], "relaxed_in": "r²SCAN", "starting_structure": "a calculated one from the Alexandria database"}, "ground_state": {"method": "r²SCAN", "program": "dft", "energy_above_hull_meV_per_atom": 21, "magnetic_order": "none"}, "notes_on_the_results": {"notes": ["Without the coupling, neither edge is a threefold level that lies clear of the other bands, so no split-off energy is given.", "Spins at the valence edge: the band's two branches lie within 1 meV of each other. Near Γ they part by 2αk, with a linear coefficient α of 0.13 eV Å along [1 0 0], 0.08 along [0 1 0], and next to nothing at right angles to both. The spins mix Rashba's pattern with Dresselhaus's. Their component along any one axis makes up at most 90% of their squared length, with each direction of k weighted by its splitting squared. But the spin–orbit field that splits the branches keeps less to one axis than the spins do, since they follow it more fully along some axes than along others. The field's share, which is the largest α² over the sum of α² along α's three principal axes, is 69%, and counts as the overall share. Rashba's pattern makes up 80% of the spins' squared length, with the same weights.", "Spins at the conduction edge: the band's two branches lie within 1 meV of each other. Near Γ they have no splitting that is linear in k, or one with a coefficient under 0.05 eV Å. The fit gives about 0.007, which is too small to be resolved here."]}, "run_times": {"this_property": ["r²SCAN+SOC single point with band energies (24 atoms, 25 k-points, with a search for the band edges over many further k-points): 1.7 min on 16 vCPUs (AMD EPYC)."]}}